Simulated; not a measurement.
{"material": "amorphous SiO₂/largely crystalline HfO₂ with an oxide layer of 75% Y and 25% Ti", "family": "dipole layers between amorphous silica and largely crystalline hafnia", "design": {"dopant": "Ti", "codopant": "Y", "share": 75}, "added_cations_1e14_per_cm2": {"Ti": 1.81, "Y": 5.44}, "method": "Learned potentials made this structure. NEP89 quenched the two films, and PET-MAD relaxed them, and then, with every mass set to 25 u, melted the middle of the stack at 5000 K, held it at 3200 K for 4.5 ps, cooled it to 1400 K in 9 ps and then to 100 K, and relaxed it. r²SCAN at 500 eV (PAW, Γ point, dipole correction) then relaxed it for up to 12 steps, towards 0.12 eV/Å. Atoms tagged 0 stayed where the potentials put them, and those tagged 2 moved as one body. The undoped stacks' and crystalline oxides' values were calculated beforehand in the DFT code, with the same PAW files. A threshold shift is the vacuum step of a blank, which is the same stack with a layer of HfO₂, less this stack's.", "check_against_measurements": "This method missed its check: for six elements, differences between mean shifts were 0.32 V off, where 0.25 was allowed and predicting no change gives 0.44. That supports a large change's direction, and not its size. The other quantities are unchecked. Measured with Ti alone, in other stacks: about +0.25 V for 1 nm of its oxide (Maeng et al., Applied Physics Letters 96, 082905, 2010). Measured with Y alone, in other stacks: −0.14 V for 0.1 nm of its oxide, and −0.22 V for 0.7 nm (Zheng et al., IEEE Transactions on Electron Devices, 2022).", "limits": "There is no silicon channel, gate metal or fixed charge, and the layer was put at the interface by hand. The potentials have no explicit long-range electrostatics. PET-MAD's energies favour large dipoles more than r²SCAN's do, so it probably exaggerates differences between layers. The slab's free faces can set its gap. The melt's height is fixed by an assumed volume for each oxide, which the added thickness mostly repeats.", "note": "This is one small glass. Its step scatters from glass to glass by 0.6 to 1.2 V, depending on the layer, so only the mean of many is a prediction. A state's shares are as the DFT code divides it among the atoms, and another division would give other shares.", "zero_of_the_shifts": "The blank only adds HfO₂ to HfO₂, which should shift nothing, yet its vacuum step lies 0.26 ± 0.05 V from that of the stack with no layer, for an unknown cause. So the zero of these shifts is unsure by about that much, and those from the blank were mostly more negative than the measured ones. This layer's mean shift is negative from the blank and positive from the stack with no layer, so the calculation doesn't show which way it moves a threshold.", "threshold_shift_of_all_cells_V": {"mean": -0.217, "standard_error": 0.07, "cells": 128, "mean_from_the_stack_with_no_layer": 0.047}, "r2SCAN": {"vacuum_step_hafnia_less_silica_eV": -1.744, "slab_gap_eV": 3.405, "highest_filled_state_shares": {"Si": 0.03, "O": 0.94, "Hf": 0.0, "Ti": 0.01, "Y": 0.01}, "lowest_empty_state_shares": {"Si": 0.0, "O": 0.22, "Hf": 0.05, "Ti": 0.68, "Y": 0.04}, "threshold_shift_V": 0.143, "largest_force_left_eV_per_angstrom": 0.083, "dopants": {"Ti": {"effective_coordination_number": 4.01, "oxygen_bond_angstrom": 1.842, "share_of_its_oxygens_on_Si": 0.38, "share_of_its_oxygens_on_Hf": 0.5}, "Y": {"effective_coordination_number": 5.62, "oxygen_bond_angstrom": 2.285, "share_of_its_oxygens_on_Si": 0.33, "share_of_its_oxygens_on_Hf": 0.7}}, "Si_O_Si_bridges": 41, "oxygens_on_one_Si": 13, "O_O_bonds": 0}, "structure_from_the_learned_potentials": {"cell_angstrom": [10.5, 10.5, 29.0], "elements": "Si Si Si Si O Si O O O O O O O O Si O Si O O O O Si Si O Si O Si Si O Si O Si O O Si O O Si Si O Si O O O Si O Si O O O O O O O O Si O O O Si O O O O O O Si O O O Si O O O O Hf Hf Hf O O Hf O Hf O Hf O O Hf O O Hf Hf O O Hf Hf O O Hf Hf O O O O Hf O O Hf O Hf O O Hf O O O O O O O Hf O O O O Hf Hf O O O O O Hf Hf O O O O O O O O Hf Hf O Ti O Y O O Y O O O Y O Y O O O Y O O Y Ti", "tags": "101101010100101010011001100100000010100100011100110111110010110101011110122222222111122111122121111111221112212121212212111211212211122212122222111111111111111111111", "positions_angstrom": [[5.617, 1.32, 10.827], [0.029, 0.477, 6.128], [5.422, 1.844, 13.793], [1.961, 0.393, 9.761], [0.359, 4.674, 5.489], [9.963, 3.849, 10.94], [9.82, 3.483, 7.511], [9.038, 0.143, 12.399], [0.684, 6.24, 7.698], [6.281, 6.924, 14.699], [0.181, 1.954, 5.476], [3.672, 9.9, 7.78], [0.009, 7.635, 9.844], [10.15, 7.222, 5.5], [4.639, 3.81, 9.437], [7.643, 7.976, 5.578], [10.236, 6.289, 8.991], [6.54, 6.491, 7.376], [8.519, 3.264, 5.208], [5.122, 0.102, 9.874], [2.844, 9.507, 10.02], [5.299, 6.483, 8.388], [2.772, 0.63, 7.179], [2.307, 3.306, 12.814], [8.049, 10.137, 11.17], [7.267, 3.893, 7.43], [9.726, 9.904, 8.649], [2.254, 2.87, 11.264], [4.418, 3.445, 7.879], [9.18, 8.419, 6.004], [9.658, 9.838, 5.329], [4.358, 3.107, 6.309], [4.987, 6.878, 5.297], [2.139, 1.494, 8.407], [8.282, 0.507, 13.833], [1.559, 10.446, 6.336], [2.072, 7.049, 11.579], [0.732, 6.16, 6.068], [6.57, 6.749, 5.788], [5.039, 7.976, 9.084], [3.713, 6.039, 5.96], [9.44, 8.628, 7.623], [3.912, 6.239, 7.564], [5.659, 2.705, 9.995], [4.252, 9.402, 9.224], [4.067, 8.661, 16.575], [8.556, 4.02, 8.385], [9.779, 0.637, 7.573], [4.884, 1.642, 12.249], [0.128, 5.404, 10.445], [2.232, 6.563, 5.567], [0.77, 3.0, 10.61], [5.351, 5.294, 9.491], [7.47, 8.688, 11.427], [8.762, 3.436, 9.891], [0.507, 6.959, 11.295], [7.074, 5.351, 5.137], [8.817, 5.601, 8.708], [9.578, 3.89, 12.457], [9.993, 3.36, 5.9], [9.979, 7.177, 12.442], [3.185, 8.078, 14.367], [3.708, 4.437, 5.612], [0.523, 10.212, 9.571], [3.584, 1.677, 6.22], [7.499, 9.622, 14.173], [7.146, 3.866, 5.806], [3.296, 3.753, 10.348], [2.438, 1.269, 11.029], [8.513, 10.097, 9.625], [3.064, 7.53, 15.898], [5.812, 2.971, 5.575], [9.269, 10.184, 18.26], [0.654, 6.588, 23.81], [7.658, 6.588, 23.803], [4.157, 10.469, 22.332], [5.907, 2.634, 23.433], [7.657, 10.471, 22.334], [5.907, 4.104, 22.04], [9.409, 6.632, 21.847], [9.406, 2.633, 23.439], [6.959, 8.617, 16.71], [4.151, 9.692, 18.309], [5.502, 3.189, 18.65], [0.15, 6.284, 15.742], [5.908, 6.632, 21.847], [9.408, 4.104, 22.049], [2.154, 6.642, 19.738], [4.962, 3.339, 14.367], [4.141, 5.787, 19.926], [2.842, 4.33, 14.432], [7.658, 5.219, 22.33], [7.653, 3.781, 23.86], [0.669, 5.345, 20.334], [0.657, 5.221, 22.335], [6.059, 6.692, 19.742], [0.34, 2.103, 18.692], [8.968, 6.729, 14.875], [7.51, 6.769, 16.344], [2.233, 1.472, 19.651], [9.599, 4.53, 18.503], [2.596, 3.264, 18.988], [2.404, 1.384, 21.85], [2.406, 9.357, 22.049], [9.409, 1.107, 19.696], [0.704, 0.134, 20.231], [2.46, 0.326, 18.021], [0.655, 10.471, 22.336], [5.909, 1.381, 21.85], [7.406, 9.363, 18.493], [2.403, 6.635, 21.852], [10.303, 4.303, 15.981], [4.157, 5.22, 22.331], [6.23, 5.922, 17.861], [4.159, 6.586, 23.805], [5.528, 8.544, 19.261], [9.406, 9.356, 22.044], [4.158, 3.779, 23.858], [4.13, 0.562, 20.082], [5.908, 9.353, 22.043], [6.017, 1.59, 19.687], [7.56, 0.089, 20.242], [7.59, 5.302, 20.163], [0.656, 1.338, 23.81], [5.935, 0.346, 18.116], [9.466, 6.291, 19.542], [2.407, 2.633, 23.436], [7.142, 5.053, 13.036], [7.655, 9.03, 23.86], [0.654, 9.031, 23.861], [7.199, 4.588, 15.773], [0.395, 7.735, 19.532], [0.88, 3.817, 17.728], [2.406, 7.883, 23.437], [4.158, 9.028, 23.86], [0.657, 3.781, 23.863], [4.93, 8.167, 12.52], [7.657, 1.338, 23.809], [9.317, 6.831, 17.408], [4.156, 1.337, 23.805], [2.407, 4.106, 22.047], [9.406, 1.384, 21.853], [5.907, 7.882, 23.433], [9.406, 7.882, 23.433], [7.102, 0.941, 11.192], [3.542, 7.2, 12.771], [2.486, 3.599, 16.287], [7.895, 7.373, 12.965], [2.804, 8.39, 19.008], [1.513, 5.773, 14.384], [5.393, 9.123, 14.665], [7.098, 1.807, 13.774], [1.832, 5.608, 18.014], [4.87, 0.668, 14.706], [7.504, 4.055, 18.089], [7.9, 2.381, 19.355], [0.829, 9.25, 18.108], [7.9, 7.731, 19.53], [9.279, 1.326, 14.79], [1.501, 7.817, 16.383], [3.96, 4.575, 17.789], [4.214, 5.571, 13.385], [3.714, 6.05, 16.061], [8.823, 3.43, 14.375], [5.956, 5.083, 14.248]]}, "structure_after_r2SCAN": {"cell_angstrom": [10.5, 10.5, 29.0], "elements": "Si Si Si Si O Si O O O O O O O O Si O Si O O O O Si Si O Si O Si Si O Si O Si O O Si O O Si Si O Si O O O Si O Si O O O O O O O O Si O O O Si O O O O O O Si O O O Si O O O O Hf Hf Hf O O Hf O Hf O Hf O O Hf O O Hf Hf O O Hf Hf O O Hf Hf O O O O Hf O O Hf O Hf O O Hf O O O O O O O Hf O O O O Hf Hf O O O O O Hf Hf O O O O O O O O Hf Hf O Ti O Y O O Y O O O Y O Y O O O Y O O Y Ti", "tags": "101101010100101010011001100100000010100100011100110111110010110101011110122222222111122111122121111111221112212121212212111211212211122212122222111111111111111111111", "positions_angstrom": [[5.627, 1.287, 10.8], [0.029, 0.477, 6.128], [5.218, 1.558, 13.776], [1.974, 0.348, 9.732], [0.359, 4.674, 5.489], [9.922, 3.782, 10.919], [9.82, 3.483, 7.511], [8.89, -0.046, 12.52], [0.684, 6.24, 7.698], [6.082, 6.555, 14.708], [0.181, 1.954, 5.476], [3.672, 9.9, 7.78], [-0.032, 7.593, 9.885], [10.15, 7.222, 5.5], [4.624, 3.8, 9.439], [7.643, 7.976, 5.578], [10.242, 6.265, 9.0], [6.54, 6.491, 7.376], [8.519, 3.264, 5.208], [5.157, 0.094, 9.811], [2.877, 9.478, 10.026], [5.299, 6.483, 8.388], [2.772, 0.63, 7.179], [2.179, 3.178, 12.743], [7.982, 10.041, 11.202], [7.267, 3.893, 7.43], [9.726, 9.904, 8.649], [2.193, 2.819, 11.184], [4.418, 3.445, 7.879], [9.18, 8.419, 6.004], [9.658, 9.838, 5.329], [4.358, 3.107, 6.309], [4.987, 6.878, 5.297], [2.139, 1.494, 8.407], [8.085, 0.252, 13.936], [1.559, 10.446, 6.336], [1.926, 6.976, 11.663], [0.732, 6.16, 6.068], [6.57, 6.749, 5.788], [5.055, 7.97, 9.08], [3.713, 6.039, 5.96], [9.44, 8.628, 7.623], [3.912, 6.239, 7.564], [5.64, 2.703, 10.023], [4.27, 9.389, 9.209], [3.788, 8.212, 16.622], [8.556, 4.02, 8.385], [9.779, 0.637, 7.573], [4.814, 1.502, 12.193], [0.076, 5.35, 10.466], [2.232, 6.563, 5.567], [0.721, 2.952, 10.508], [5.329, 5.292, 9.499], [7.325, 8.619, 11.439], [8.708, 3.411, 9.877], [0.367, 6.887, 11.349], [7.074, 5.351, 5.137], [8.817, 5.601, 8.708], [9.538, 3.75, 12.434], [9.993, 3.36, 5.9], [9.766, 7.075, 12.435], [3.007, 7.715, 14.382], [3.708, 4.437, 5.612], [0.554, 10.152, 9.527], [3.584, 1.677, 6.22], [7.339, 9.341, 14.271], [7.146, 3.866, 5.806], [3.258, 3.73, 10.324], [2.4, 1.225, 11.003], [8.56, 10.016, 9.695], [2.789, 7.127, 15.888], [5.812, 2.971, 5.575], [8.779, 9.631, 18.275], [0.146, 5.961, 23.786], [7.15, 5.96, 23.779], [3.649, 9.842, 22.308], [5.398, 2.006, 23.409], [7.149, 9.844, 22.31], [5.398, 3.477, 22.016], [8.901, 6.005, 21.823], [8.898, 2.006, 23.416], [6.628, 8.119, 16.704], [3.643, 9.103, 18.407], [5.027, 2.61, 18.58], [-0.086, 5.868, 15.784], [5.4, 6.004, 21.823], [8.899, 3.477, 22.025], [1.677, 5.997, 19.728], [4.73, 3.026, 14.402], [3.668, 5.156, 19.875], [2.603, 4.062, 14.442], [7.149, 4.592, 22.306], [7.145, 3.154, 23.836], [0.171, 4.673, 20.283], [0.149, 4.594, 22.312], [5.603, 6.063, 19.705], [-0.166, 1.631, 18.741], [8.742, 6.345, 14.884], [7.282, 6.284, 16.34], [1.707, 0.91, 19.613], [9.073, 4.066, 18.321], [2.131, 2.68, 18.871], [1.895, 0.757, 21.826], [1.898, 8.73, 22.025], [8.918, 0.554, 19.678], [0.196, -0.444, 20.207], [1.922, -0.301, 18.058], [0.147, 9.844, 22.312], [5.4, 0.754, 21.826], [6.926, 8.783, 18.532], [1.895, 6.008, 21.828], [9.992, 3.896, 15.904], [3.649, 4.592, 22.307], [5.885, 5.375, 17.812], [3.65, 5.959, 23.782], [5.064, 7.926, 19.277], [8.898, 8.728, 22.02], [3.649, 3.151, 23.834], [3.626, -0.005, 20.082], [5.399, 8.726, 22.019], [5.534, 1.026, 19.66], [7.065, -0.47, 20.237], [7.126, 4.688, 20.152], [0.148, 0.711, 23.787], [5.44, -0.247, 18.132], [8.995, 5.717, 19.524], [1.898, 2.006, 23.412], [6.957, 4.718, 12.992], [7.147, 8.402, 23.836], [0.145, 8.404, 23.837], [6.972, 4.207, 15.706], [-0.042, 7.132, 19.696], [0.426, 3.283, 17.644], [1.897, 7.256, 23.413], [3.649, 8.401, 23.836], [0.149, 3.154, 23.839], [4.91, 7.889, 12.643], [7.149, 0.711, 23.786], [9.086, 6.555, 17.445], [3.648, 0.709, 23.781], [1.899, 3.478, 22.023], [8.898, 0.757, 21.829], [5.399, 7.254, 23.409], [8.898, 7.255, 23.409], [7.118, 0.913, 11.165], [3.459, 6.963, 12.771], [2.108, 3.156, 16.204], [7.676, 7.24, 12.974], [2.334, 7.735, 19.007], [1.229, 5.441, 14.377], [5.208, 8.794, 14.82], [6.887, 1.51, 13.817], [1.3, 5.095, 17.92], [4.654, 0.325, 14.598], [7.025, 3.447, 17.96], [7.407, 1.812, 19.302], [0.286, 8.579, 18.167], [7.431, 7.132, 19.535], [9.038, 1.12, 14.893], [1.237, 7.41, 16.37], [3.514, 4.002, 17.738], [4.011, 5.297, 13.373], [3.37, 5.61, 16.058], [8.592, 3.199, 14.262], [5.74, 4.756, 14.171]]}, "run_times": ["melt and quench of 2 cells with the learned potential PET-MAD, 64 runs (165 atoms): 2,120 to 9,281 s each on 4 vCPUs (AMD EPYC, Intel Xeon).", "r²SCAN relaxation, 128 runs (165 atoms): 113 to 1,138 s each on 16 vCPUs (AMD EPYC, Intel Xeon).", "HSE06 single point, 4 runs (165 atoms): 720 to 931 s each on 16 vCPUs (Intel Xeon)."]}